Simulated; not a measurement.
{"formula": "Rb2WCl6", "space_group": "C2/m", "property": "refractive index and optical absorption", "method": {"name": "r²SCAN+U+rVV10 by independent particles, moved to HSE06's gap, without excitons, local fields, phonons or spin–orbit coupling", "program": "dft", "known_error": "We have no test on magnets, and in our tests on 54 other crystals with direct gaps over 1.2 eV, it missed the refractive index measured below the gap by 3% on average."}, "notes": ["Those differ slightly, which adds to the error of any difference between the runs, and can by itself fail a check.", "In a magnet one shift for all transitions is crude, and those within an ion's own shell, which colour many such crystals, are missing. If p, d or f levels of W form a band edge, spin–orbit coupling mixes them, which can brighten a weak or forbidden transition, though not one that parity forbids, and can shrink the spread between polarisations.", "Spin–orbit coupling, which is left out, may change the gap and this spectrum.", "The onsets share the error of HSE06's gap. In our one test on a magnet of a 4d or 5d metal HSE06's gap was about 2 eV wider than the measured one, and in 44 magnetic insulators of 3d metals it missed by 0.7 eV on average.", "The remaining notes are on the crystal's structure and ground state.", "The magnetic orders were compared without spin–orbit coupling, which is strong on W, and can change which is lowest.", "r²SCAN+U+rVV10 can choose the wrong magnetic order, or give one to a crystal that really has none.", "With a U, an order of the d orbitals can distort a crystal far more than it really does."], "caution": "Some of these results are doubtful; see the notes after them.", "values": {"refractive_index_at_long_wavelengths": 1.91, "electronic_permittivity": 3.65, "refractive_index_at_589_nm": 1.99, "refractive_index_at_589_nm_by_polarisation": {"at 61° from c": 1.98, "at 26° from a": 1.99, "along b": 2.0}, "abbe_number": null, "onset_of_direct_absorption_at_1_per_μm_eV": 1.56, "onset_above_band_gap_eV": 0.22, "onset_of_direct_absorption_at_10_per_μm_eV": 2.95, "direct_absorption_at_589_nm_per_μm": 0, "efficiency_of_an_ideal_solar_cell_0.5_μm_thick_by_direct_absorption_percent": 9.1}, "structure": {"cell": {"a": 12.179, "b": 6.978, "c": 6.996, "beta": 124.64}, "sites": [["Rb", "4i", 0.2501, 0, 0.7505], ["W", "2a", 0, 0, 0], ["Cl", "4i", 0.2401, 0, 0.2405], ["Cl", "8j", 0.0001, 0.242, 0.2423]], "relaxed_in": "r²SCAN+U+rVV10 (U = 3 eV on W)", "starting_structure": "a measured one from the Crystallography Open Database"}, "ground_state": {"method": "r²SCAN+U+rVV10", "program": "dft", "energy_above_hull_meV_per_atom": 0, "magnetic_order": "antiferromagnetic"}, "notes_on_the_results": {"notes": ["Every transition is moved down by 0.31 eV, which makes the least direct gap 1.46 eV, as in HSE06. The band gap in HSE06 is 1.34 eV, and without phonons nothing is absorbed between the two.", "The transition across r²SCAN+U+rVV10's least direct gap is forbidden or nearly so: its Kane energy 2|p|²/m is under 0.01 eV. The first transition at that point whose mean Kane energy is 1 eV or more lies 1.97 eV higher.", "Some polarisation reaches 1 per μm at 1.55 eV, but from 1.69 to 2.46 eV none does, and only at 2.52 eV do they all. The first polarisation lies along c and the last nearly perpendicular to the ab plane, 30° apart. In between, the strongest absorption falls back to 0.00 per μm, at 1.94 eV.", "Up to 8 eV, the mean ε₂, smoothed, has 7 peaks, of which the lowest in energy and the most prominent are 0.30 at 1.6 eV, 2.2 at 5.8 eV, 2.9 at 6.4 eV and 2.9 at 7.2 eV.", "The mean index rises by 0.1478 from 656 to 486 nm, for an Abbe number of 6.7, which doesn't count, since the crystal absorbs at or near those wavelengths.", "Sunlight (AM1.5G) offers 35.0 mA/cm² above the band gap of 1.34 eV, of which a film 500 nm thick on a mirror, with no reflection at its front, absorbs 9.8 by direct transitions. With only the radiative loss of a perfect absorber with that gap, a film's efficiency would be 9.1%.", "A weaker band lies below the main absorption, and the onset at 1 per μm may be either's.", "The remaining notes are on the crystal's structure and ground state.", "The crystal's structure is within 0.1 Å of space group Fm-3m.", "The crystal's relaxation began in space group Fm-3m with 9 atoms in the primitive cell, and didn't keep that symmetry.", "The spins lie 7.0 Å or more apart and hardly couple, so they would be paramagnetic at all but the lowest temperatures.", "The gap in r²SCAN+U+rVV10 may be too narrow, but a U on Mo or W can also open a gap in a crystal that is really a metal."]}, "run_times": {"this_property": ["HSE06 single point with band energies (18 atoms, 18 k-points, bands at 6 k-points, spin-polarised): 64 s on 16 vCPUs (AMD EPYC).", "PBEsol+U single point, 2 runs (18 atoms, 8 k-points, spin-polarised): 8 to 12 s each on 4 vCPUs (AMD EPYC).", "PBEsol+U search for the lowest filling of the orbitals (18 atoms, 8 k-points, spin-polarised, light settings): 2.2 min on 4 vCPUs (AMD EPYC).", "HSE06 single point with band energies (18 atoms, 18 k-points, bands at 6 k-points, spin-polarised): 5.7 min on 16 vCPUs (AMD EPYC).", "r²SCAN+U+rVV10 single point with independent-particle optics, 2 runs (18 atoms, 108 k-points, spin-polarised): 39 s (1 k-point for the optics, 43 empty bands) and 19 min (98 empty bands) on 16 vCPUs (AMD EPYC).", "Together these used 7.1 vCPU-hours."]}}